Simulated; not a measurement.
{"formula": "Ca2LaRh", "space_group": "Pnma", "property": "optical response and colour of a metal", "method": {"name": "r²SCAN", "program": "dft", "known_error": "In our tests on 21 metals, its reflectance near 633 nm missed the measured one by 4 percentage points in the median, but by 19 to 28 in copper, TiN and AuAl₂, and in an earlier test by 38 in VN."}, "notes": ["The spectrum is that of independent particles, without local fields or spin–orbit coupling. The free electrons' damping isn't calculated, but taken as 0.1 eV. The transitions between bands are smeared by 0.1 eV, and their lifetimes, which would smooth peaks and dips, are left out.", "A reflectance is a flat surface's at normal incidence, and the colour is that of its mirror reflection in daylight. They and ε are means over polarisations. The film is free-standing and has that mean ε, and the sunlight is AM1.5G. The sphere is far smaller than the wavelength, and a value for a range is a mean over photon energy.", "r²SCAN misplaces the f levels of La, so the transitions from or to them are unreliable.", "The lowest plasmon is taken as the first energy at which ε₁ rises through zero with an ε₂ under 2, or under 5 if that zero is sharp. The strongest peak of energy loss can lie far higher. Over 8 eV ε₁ often grazes zero, so the plasmon can be many eV wide, and another zero could have counted. Its energy hasn't been tested against measurement."], "caution": "The crystal's structure or ground state is in some doubt; see the notes after the results.", "values": {"unscreened_plasma_energy_of_free_electrons_eV": 1.72, "least_unscreened_plasma_energy_over_polarisations_eV": 1.63, "polarisation_of_plasmon_and_onset": "along a", "lowest_plasmon_eV": 11.01, "interband_onset_eV": null, "reflectance_percent": {"450 nm": 48, "550 nm": 52, "633 nm": 57, "650 nm": 57}, "permittivity_at_633_nm": {"ε1": -4.1, "ε2": 14}, "interband_ε2": {"0.5 eV": 70, "0.75 eV": 42, "1 eV": 32, "1.25 eV": 23, "1.5 eV": 18, "2 eV": 13, "3 eV": 8.2, "5 eV": 4.6}, "plasmonic_quality_−ε1/ε2_at_633_nm": 0.29, "colour_CIELAB": {"L*": 78, "a*": 2, "b*": 4, "C*": 5}, "sunlight_absorbed_by_an_opaque_piece_percent": 44, "daylight_through_a_10_nm_film_percent": 35, "width_of_hyperbolic_range_eV": 0.0, "absorption_of_a_small_sphere_in_water_um2_per_um3": {"400 to 700 nm": 26, "700 to 1350 nm": 6.7}, "mean_interband_ε2_from_800_to_2500_nm": 34}, "structure": {"cell": {"a": 7.493, "b": 10.015, "c": 6.693}, "sites": [["Ca", "8d", 0.1685, 0.0711, 0.1718], ["La", "4c", 0.059, 0.25, 0.6535], ["Rh", "4c", 0.3671, 0.25, 0.494]], "relaxed_in": "r²SCAN", "starting_structure": "a calculated one from the Alexandria database"}, "ground_state": {"method": "r²SCAN", "program": "dft", "energy_above_hull_meV_per_atom": 7, "magnetic_order": "none"}, "notes_on_the_results": {"notes": ["The free electrons' plasma energy is 1.72 eV (1.9 along a, 1.6 along b and 1.6 along c). The plasmon is given for light polarised along a, where the crystal conducts best. That polarisation's ε₁ first rises through zero at 0.14 eV, but with an ε₂ of 187 that is too damped to count as a plasmon. The lowest zero that is sharp, or has little loss, is the plasmon at 11.01 eV.", "For light polarised along a, the ε₂ of the transitions between bands is already over 1 at 0.3 eV, the lowest energy that is looked at, so no onset is given. A clear window, in which it stays under 1 just above the plasmon, is looked for only where the plasmon lies under 5 eV.", "At 633 nm, by axis, ε is 0.18 + 18i along a, −9.8 + 9.8i along b and −2.7 + 15i along c. Depending on the polarisation, it reflects 51% along a, 68% along b and 53% along c, a contrast of 16 points by the unrounded values.", "The absorption of a small sphere of it in water has no strong, clear peak between 0.5 and 5 eV, but rises to 85 μm² per μm³ by 5 eV. The sphere's plasmon needs ε₁ near −3.5 and a small ε₂.", "From 1.45 eV to 1.97 eV, ε₁ is negative for one polarisation and positive for another, and that is the widest of several such stretches. But to count as hyperbolic it has to be larger in size than ε₂ in both, and no such range is 0.05 eV wide. Within that stretch it comes nearest at 1.76 eV, where ε is 3.6 + 17i along a, −11 + 16i along b and −2.1 + 16i along c.", "The remaining notes are on the crystal's structure and ground state.", "The crystal lies 7 meV per atom above another structure of this formula, one from Alexandria in space group Cmcm."]}, "run_times": {"this_property": ["r²SCAN single point with independent-particle optics (16 atoms, 120 k-points, 60-point k-mesh for the optics, 341 bands, k·p interpolation between the k-points): 60 s on 16 vCPUs (AMD EPYC)."]}}